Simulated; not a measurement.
{"series": "Dopants on 1.56% of the B sites of cubic BN (1.3×10²¹ cm⁻³)", "what_changes": "the dopant", "about": "These values are gathered from the members' own records, and the series may have further members that aren't given here. A pair of members is compared in the methods that have both. The methods disagree on it if two put it in opposite orders, each by more than any stated margin, and it's otherwise too close to tell if one is within that margin. Signs are counted likewise. A percentage is null where the mean size is within the margin. Agreement between methods doesn't show that they're right.", "quantities": [{"quantity": "free electrons for each dopant, with holes negative", "methods_and_checks": ["Plane-wave PAW calculations in VASP 6.6.1 (our patched build) of ordered supercells with the undoped lattice, on r²SCAN's structures (with rVV10 in a layered host), with no spin–orbit coupling. Our own script unfolds their bands onto the host's."], "members": [{"member": "Be", "HSE06": -1.0, "r²SCAN": -1.0, "TASK": -1.0, "LAK": -1.0}, {"member": "C", "note": "It lowers its site's symmetry to the point group 3m. In HSE06, r²SCAN, TASK and LAK it has a moment. In HSE06, r²SCAN, TASK and LAK other states lie between the host's edges, so the cell's own gap is narrower.", "HSE06": 0.0, "r²SCAN": 0.0, "TASK": 0.0, "LAK": 0.0}, {"member": "Mg", "note": "In HSE06, r²SCAN, TASK and LAK it has a moment. In HSE06, r²SCAN, TASK and LAK its carriers are neither clearly free nor clearly bound. In HSE06, r²SCAN, TASK and LAK a band edge isn't well defined."}, {"member": "Si", "HSE06": 1.0, "r²SCAN": 1.0, "TASK": 1.0, "LAK": 1.0}, {"member": "Zn", "note": "In HSE06, r²SCAN, TASK and LAK it has a moment. In HSE06, r²SCAN, TASK and LAK its carriers are neither clearly free nor clearly bound. In HSE06, r²SCAN, TASK and LAK a band edge isn't well defined."}, {"member": "Ge", "HSE06": 1.0, "r²SCAN": 1.0, "TASK": 1.0, "LAK": 1.0}, {"member": "Cd", "note": "In HSE06, r²SCAN, TASK and LAK it has a moment. In HSE06, r²SCAN, TASK and LAK a band edge isn't well defined.", "HSE06": 0.0, "r²SCAN": 0.0, "TASK": 0.0, "LAK": 0.0}, {"member": "Sn", "HSE06": 1.0, "r²SCAN": 1.0, "TASK": 1.0, "LAK": 1.0}], "agreement": {"margin": 0.15, "all methods": {"on_each_member's_sign": {"agree": 4, "disagree": 0, "too_close_to_tell": 2}, "on_each_pair's_order": {"agree": 11, "disagree": 0, "too_close_to_tell": 4}}, "r²SCAN against HSE06": {"on_each_member's_sign": {"agree": 4, "disagree": 0, "too_close_to_tell": 2}, "on_each_pair's_order": {"agree": 11, "disagree": 0, "too_close_to_tell": 4}, "mean_difference": 0.0, "mean_absolute_difference_as_percent_of_the_mean_size": 0.0, "mean_absolute_difference_in_changes_between_members_as_percent_of_their_mean_size": 0.0}, "TASK against HSE06": {"on_each_member's_sign": {"agree": 4, "disagree": 0, "too_close_to_tell": 2}, "on_each_pair's_order": {"agree": 11, "disagree": 0, "too_close_to_tell": 4}, "mean_difference": 0.0, "mean_absolute_difference_as_percent_of_the_mean_size": 0.0, "mean_absolute_difference_in_changes_between_members_as_percent_of_their_mean_size": 0.0}, "LAK against HSE06": {"on_each_member's_sign": {"agree": 4, "disagree": 0, "too_close_to_tell": 2}, "on_each_pair's_order": {"agree": 11, "disagree": 0, "too_close_to_tell": 4}, "mean_difference": 0.0, "mean_absolute_difference_as_percent_of_the_mean_size": 0.0, "mean_absolute_difference_in_changes_between_members_as_percent_of_their_mean_size": 0.0}}}, {"quantity": "the change in the gap between the host's band edges, at the undoped lattice, in eV", "methods_and_checks": ["Plane-wave PAW calculations in VASP 6.6.1 (our patched build) of ordered supercells with the undoped lattice, on r²SCAN's structures (with rVV10 in a layered host), with no spin–orbit coupling. Our own script unfolds their bands onto the host's. None of these functionals has the carriers' dynamical screening, which narrows a real doped crystal's gap, and only the hybrid has part of their exchange. The gap's narrowing by carriers missed our check: for Si in β-Ga₂O₃ and Zn in GaAs, HSE06 gave only about 12% of that inferred from measurements, and the meta-GGAs about 5%. For 11 isovalent dopants in tetrahedral hosts and In₂O₃, HSE06's change of gap, with the lattice free, always had the measured sign, and a median error of 0.02 eV, or 18% (15 to 34% in the meta-GGAs). It missed our check on the differences between one host's dopants. The array's shape matters. For 147 dopants in two shapes of cell, scaled to one concentration, r²SCAN's change of gap differed by a median of 0.012 eV (28% of it), and for one in ten by over 0.04 eV, or more than its own size. The edges are the host's own, at Γ and at X, and each is the mean of any states that the dopant splits, at one k-point of the cell. Its own states, a split-off one or another valley may lie further into the gap."], "members": [{"member": "Be", "HSE06": -0.092, "r²SCAN": -0.039, "TASK": -0.033, "LAK": -0.044}, {"member": "C", "note": "It lowers its site's symmetry to the point group 3m. In HSE06, r²SCAN, TASK and LAK it has a moment. In HSE06, r²SCAN, TASK and LAK other states lie between the host's edges, so the cell's own gap is narrower.", "HSE06": -0.05, "r²SCAN": -0.047, "TASK": -0.055, "LAK": -0.068}, {"member": "Mg", "note": "In HSE06, r²SCAN, TASK and LAK it has a moment. In HSE06, r²SCAN, TASK and LAK its carriers are neither clearly free nor clearly bound. In HSE06, r²SCAN, TASK and LAK a band edge isn't well defined."}, {"member": "Si", "HSE06": -0.179, "r²SCAN": -0.123, "TASK": -0.143, "LAK": -0.145}, {"member": "Zn", "note": "In HSE06, r²SCAN, TASK and LAK it has a moment. In HSE06, r²SCAN, TASK and LAK its carriers are neither clearly free nor clearly bound. In HSE06, r²SCAN, TASK and LAK a band edge isn't well defined."}, {"member": "Ge", "HSE06": -0.148, "r²SCAN": -0.095, "TASK": -0.116, "LAK": -0.115}, {"member": "Cd", "note": "In HSE06, r²SCAN, TASK and LAK it has a moment. In HSE06, r²SCAN, TASK and LAK a band edge isn't well defined."}, {"member": "Sn", "HSE06": -0.144, "r²SCAN": -0.089, "TASK": -0.112, "LAK": -0.122}], "agreement": {"margin": 0.01, "all methods": {"on_each_member's_sign": {"agree": 5, "disagree": 0}, "on_each_pair's_order": {"agree": 8, "disagree": 1, "too_close_to_tell": 1}}, "r²SCAN against HSE06": {"on_each_member's_sign": {"agree": 5, "disagree": 0}, "on_each_pair's_order": {"agree": 8, "disagree": 0, "too_close_to_tell": 2}, "mean_difference": 0.044, "mean_absolute_difference_as_percent_of_the_mean_size": 35.9, "mean_absolute_difference_in_changes_between_members_as_percent_of_their_mean_size": 34.4}, "TASK against HSE06": {"on_each_member's_sign": {"agree": 5, "disagree": 0}, "on_each_pair's_order": {"agree": 8, "disagree": 1, "too_close_to_tell": 1}, "mean_difference": 0.0308, "mean_absolute_difference_as_percent_of_the_mean_size": 26.8, "mean_absolute_difference_in_changes_between_members_as_percent_of_their_mean_size": 42.0}, "LAK against HSE06": {"on_each_member's_sign": {"agree": 5, "disagree": 0}, "on_each_pair's_order": {"agree": 8, "disagree": 1, "too_close_to_tell": 1}, "mean_difference": 0.0238, "mean_absolute_difference_as_percent_of_the_mean_size": 25.3, "mean_absolute_difference_in_changes_between_members_as_percent_of_their_mean_size": 45.9}}}, {"quantity": "the change in the gap once the lattice is free, in eV", "methods_and_checks": ["Plane-wave PAW calculations in VASP 6.6.1 (our patched build) of ordered supercells with the undoped lattice, on r²SCAN's structures (with rVV10 in a layered host), with no spin–orbit coupling. Our own script unfolds their bands onto the host's. None of these functionals has the carriers' dynamical screening, which narrows a real doped crystal's gap, and only the hybrid has part of their exchange. The gap's narrowing by carriers missed our check: for Si in β-Ga₂O₃ and Zn in GaAs, HSE06 gave only about 12% of that inferred from measurements, and the meta-GGAs about 5%. For 11 isovalent dopants in tetrahedral hosts and In₂O₃, HSE06's change of gap, with the lattice free, always had the measured sign, and a median error of 0.02 eV, or 18% (15 to 34% in the meta-GGAs). It missed our check on the differences between one host's dopants. The array's shape matters. For 147 dopants in two shapes of cell, scaled to one concentration, r²SCAN's change of gap differed by a median of 0.012 eV (28% of it), and for one in ten by over 0.04 eV, or more than its own size. The edges are the host's own, at Γ and at X, and each is the mean of any states that the dopant splits, at one k-point of the cell. Its own states, a split-off one or another valley may lie further into the gap. To that is added the undoped host's change of gap, in r²SCAN, under the strain that would free the doped cell."], "members": [{"member": "Be", "HSE06": -0.097, "r²SCAN": -0.044, "TASK": -0.037, "LAK": -0.049}, {"member": "C", "note": "It lowers its site's symmetry to the point group 3m. In HSE06, r²SCAN, TASK and LAK it has a moment. In HSE06, r²SCAN, TASK and LAK other states lie between the host's edges, so the cell's own gap is narrower.", "HSE06": -0.052, "r²SCAN": -0.049, "TASK": -0.057, "LAK": -0.07}, {"member": "Mg", "note": "In HSE06, r²SCAN, TASK and LAK it has a moment. In HSE06, r²SCAN, TASK and LAK its carriers are neither clearly free nor clearly bound. In HSE06, r²SCAN, TASK and LAK a band edge isn't well defined."}, {"member": "Si", "HSE06": -0.192, "r²SCAN": -0.136, "TASK": -0.156, "LAK": -0.157}, {"member": "Zn", "note": "In HSE06, r²SCAN, TASK and LAK it has a moment. In HSE06, r²SCAN, TASK and LAK its carriers are neither clearly free nor clearly bound. In HSE06, r²SCAN, TASK and LAK a band edge isn't well defined."}, {"member": "Ge", "HSE06": -0.166, "r²SCAN": -0.113, "TASK": -0.134, "LAK": -0.132}, {"member": "Cd", "note": "In HSE06, r²SCAN, TASK and LAK it has a moment. In HSE06, r²SCAN, TASK and LAK a band edge isn't well defined."}, {"member": "Sn", "HSE06": -0.173, "r²SCAN": -0.118, "TASK": -0.141, "LAK": -0.151}], "agreement": {"margin": 0.01, "all methods": {"on_each_member's_sign": {"agree": 5, "disagree": 0}, "on_each_pair's_order": {"agree": 7, "disagree": 1, "too_close_to_tell": 2}}, "r²SCAN against HSE06": {"on_each_member's_sign": {"agree": 5, "disagree": 0}, "on_each_pair's_order": {"agree": 8, "disagree": 0, "too_close_to_tell": 2}, "mean_difference": 0.044, "mean_absolute_difference_as_percent_of_the_mean_size": 32.4, "mean_absolute_difference_in_changes_between_members_as_percent_of_their_mean_size": 30.3}, "TASK against HSE06": {"on_each_member's_sign": {"agree": 5, "disagree": 0}, "on_each_pair's_order": {"agree": 8, "disagree": 1, "too_close_to_tell": 1}, "mean_difference": 0.031, "mean_absolute_difference_as_percent_of_the_mean_size": 24.3, "mean_absolute_difference_in_changes_between_members_as_percent_of_their_mean_size": 37.6}, "LAK against HSE06": {"on_each_member's_sign": {"agree": 5, "disagree": 0}, "on_each_pair's_order": {"agree": 7, "disagree": 1, "too_close_to_tell": 2}, "mean_difference": 0.0242, "mean_absolute_difference_as_percent_of_the_mean_size": 23.1, "mean_absolute_difference_in_changes_between_members_as_percent_of_their_mean_size": 40.7}}}, {"quantity": "the lattice's mean linear strain over the dopants' density, in Å³", "methods_and_checks": ["r²SCAN in VASP 6.6.1 (our patched build): the stress of an ordered supercell, relaxed at the undoped lattice, over the host's stiffness. Against measured lattices, for 17 dopants in Si, Ge, diamond, GaAs, GaSb and two oxides, the median error in the strain over the dopants' density was 0.25 Å³, or 9%, with every sign right, which passed our check. In those oxides, Nb's in SrTiO₃ was 1% too large, and Sn's in In₂O₃ 37% too small. It has no layered host."], "members": [{"member": "Be", "r²SCAN": 0.85}, {"member": "C", "note": "It lowers its site's symmetry to the point group 3m. In HSE06, r²SCAN, TASK and LAK it has a moment. In HSE06, r²SCAN, TASK and LAK other states lie between the host's edges, so the cell's own gap is narrower.", "r²SCAN": 0.41}, {"member": "Mg", "note": "In HSE06, r²SCAN, TASK and LAK it has a moment. In HSE06, r²SCAN, TASK and LAK its carriers are neither clearly free nor clearly bound. In HSE06, r²SCAN, TASK and LAK a band edge isn't well defined.", "r²SCAN": 3.36}, {"member": "Si", "r²SCAN": 2.45}, {"member": "Zn", "note": "In HSE06, r²SCAN, TASK and LAK it has a moment. In HSE06, r²SCAN, TASK and LAK its carriers are neither clearly free nor clearly bound. In HSE06, r²SCAN, TASK and LAK a band edge isn't well defined.", "r²SCAN": 3.22}, {"member": "Ge", "r²SCAN": 3.43}, {"member": "Cd", "note": "In HSE06, r²SCAN, TASK and LAK it has a moment. In HSE06, r²SCAN, TASK and LAK a band edge isn't well defined.", "r²SCAN": 5.25}, {"member": "Sn", "r²SCAN": 5.57}]}, {"quantity": "the Fermi level's depth into the conduction band, in eV", "methods_and_checks": ["Plane-wave PAW calculations in VASP 6.6.1 (our patched build) of ordered supercells with the undoped lattice, on r²SCAN's structures (with rVV10 in a layered host), with no spin–orbit coupling. Our own script unfolds their bands onto the host's. The rise of the absorption edge, or of the Fermi level over the valence edge, missed our check: for 10 donors in oxides and GaN, HSE06's was always above the measured one, by a median of 0.24 eV, or 82%, and the meta-GGAs' by 0.23 to 0.29 eV. It had the right order in 39 of the 41 pairs of one lab's samples that differ by over 0.05 eV. Between two shapes of cell, for 120 donors and acceptors in r²SCAN, the dopant's effect on the Fermi level differed by a median of 0.006 eV (2% of its depth), and for one in ten by over 0.04 eV (9%). Its effect on the mass differed by under 4% of the mass for nine in ten."], "members": [{"member": "Si", "HSE06": 0.494, "r²SCAN": 0.471, "TASK": 0.501, "LAK": 0.457}, {"member": "Ge", "HSE06": 0.497, "r²SCAN": 0.473, "TASK": 0.502, "LAK": 0.461}, {"member": "Sn", "HSE06": 0.481, "r²SCAN": 0.454, "TASK": 0.481, "LAK": 0.44}], "agreement": {"margin": 0.03, "all methods": {"on_each_member's_sign": {"agree": 3, "disagree": 0}, "on_each_pair's_order": {"agree": 0, "disagree": 0, "too_close_to_tell": 3}}, "r²SCAN against HSE06": {"on_each_member's_sign": {"agree": 3, "disagree": 0}, "on_each_pair's_order": {"agree": 0, "disagree": 0, "too_close_to_tell": 3}, "mean_difference": -0.0247, "mean_absolute_difference_as_percent_of_the_mean_size": 5.0, "mean_absolute_difference_in_changes_between_members_as_percent_of_their_mean_size": null}, "TASK against HSE06": {"on_each_member's_sign": {"agree": 3, "disagree": 0}, "on_each_pair's_order": {"agree": 0, "disagree": 0, "too_close_to_tell": 3}, "mean_difference": 0.004, "mean_absolute_difference_as_percent_of_the_mean_size": 0.8, "mean_absolute_difference_in_changes_between_members_as_percent_of_their_mean_size": null}, "LAK against HSE06": {"on_each_member's_sign": {"agree": 3, "disagree": 0}, "on_each_pair's_order": {"agree": 0, "disagree": 0, "too_close_to_tell": 3}, "mean_difference": -0.038, "mean_absolute_difference_as_percent_of_the_mean_size": 7.7, "mean_absolute_difference_in_changes_between_members_as_percent_of_their_mean_size": null}}}, {"quantity": "the electrons' optical mass, in free electron masses", "methods_and_checks": ["Plane-wave PAW calculations in VASP 6.6.1 (our patched build) of ordered supercells with the undoped lattice, on r²SCAN's structures (with rVV10 in a layered host), with no spin–orbit coupling. Our own script unfolds their bands onto the host's. The masses missed our check against measured plasma energies: for 10 pairs of host and dopant, HSE06's median error was 32%, and the meta-GGAs' 19 to 34%. In HSE06, Mo in In₂O₃ got no mass, and counts as a miss. P in Ge was within 1%, Sn in In₂O₃ about 10% too light, C in GaAs 45% too heavy, and Nb in SrTiO₃ 65% too light. Two labs' masses for Al in ZnO themselves differ by a factor of 1.8. Between two shapes of cell, for 120 donors and acceptors in r²SCAN, the dopant's effect on the Fermi level differed by a median of 0.006 eV (2% of its depth), and for one in ten by over 0.04 eV (9%). Its effect on the mass differed by under 4% of the mass for nine in ten."], "members": [{"member": "Si", "HSE06": 0.403, "r²SCAN": 0.42, "TASK": 0.398, "LAK": 0.428}, {"member": "Ge", "HSE06": 0.404, "r²SCAN": 0.421, "TASK": 0.4, "LAK": 0.429}, {"member": "Sn", "HSE06": 0.418, "r²SCAN": 0.439, "TASK": 0.418, "LAK": 0.45}], "agreement": {"margin": 0.03, "all methods": {"on_each_member's_sign": {"agree": 3, "disagree": 0}, "on_each_pair's_order": {"agree": 0, "disagree": 0, "too_close_to_tell": 3}}, "r²SCAN against HSE06": {"on_each_member's_sign": {"agree": 3, "disagree": 0}, "on_each_pair's_order": {"agree": 0, "disagree": 0, "too_close_to_tell": 3}, "mean_difference": 0.0183, "mean_absolute_difference_as_percent_of_the_mean_size": 4.5, "mean_absolute_difference_in_changes_between_members_as_percent_of_their_mean_size": null}, "TASK against HSE06": {"on_each_member's_sign": {"agree": 3, "disagree": 0}, "on_each_pair's_order": {"agree": 0, "disagree": 0, "too_close_to_tell": 3}, "mean_difference": -0.003, "mean_absolute_difference_as_percent_of_the_mean_size": 0.7, "mean_absolute_difference_in_changes_between_members_as_percent_of_their_mean_size": null}, "LAK against HSE06": {"on_each_member's_sign": {"agree": 3, "disagree": 0}, "on_each_pair's_order": {"agree": 0, "disagree": 0, "too_close_to_tell": 3}, "mean_difference": 0.0273, "mean_absolute_difference_as_percent_of_the_mean_size": 6.7, "mean_absolute_difference_in_changes_between_members_as_percent_of_their_mean_size": null}}}, {"quantity": "the electrons' optical mass over that of the undoped host's rigid bands with as many, less one, in %", "methods_and_checks": ["Plane-wave PAW calculations in VASP 6.6.1 (our patched build) of ordered supercells with the undoped lattice, on r²SCAN's structures (with rVV10 in a layered host), with no spin–orbit coupling. Our own script unfolds their bands onto the host's. Between two shapes of cell, for 120 donors and acceptors in r²SCAN, the dopant's effect on the Fermi level differed by a median of 0.006 eV (2% of its depth), and for one in ten by over 0.04 eV (9%). Its effect on the mass differed by under 4% of the mass for nine in ten."], "members": [{"member": "Si", "HSE06": -1.0, "r²SCAN": 1.0, "TASK": 0.0, "LAK": 1.0}, {"member": "Ge", "HSE06": -1.0, "r²SCAN": 1.0, "TASK": 1.0, "LAK": 1.0}, {"member": "Sn", "HSE06": 3.0, "r²SCAN": 5.0, "TASK": 6.0, "LAK": 6.0}], "agreement": {"margin": 8.0, "all methods": {"on_each_member's_sign": {"agree": 0, "disagree": 0, "too_close_to_tell": 3}, "on_each_pair's_order": {"agree": 0, "disagree": 0, "too_close_to_tell": 3}}, "r²SCAN against HSE06": {"on_each_member's_sign": {"agree": 0, "disagree": 0, "too_close_to_tell": 3}, "on_each_pair's_order": {"agree": 0, "disagree": 0, "too_close_to_tell": 3}, "mean_difference": 2.0, "mean_absolute_difference_as_percent_of_the_mean_size": null, "mean_absolute_difference_in_changes_between_members_as_percent_of_their_mean_size": null}, "TASK against HSE06": {"on_each_member's_sign": {"agree": 0, "disagree": 0, "too_close_to_tell": 3}, "on_each_pair's_order": {"agree": 0, "disagree": 0, "too_close_to_tell": 3}, "mean_difference": 2.0, "mean_absolute_difference_as_percent_of_the_mean_size": null, "mean_absolute_difference_in_changes_between_members_as_percent_of_their_mean_size": null}, "LAK against HSE06": {"on_each_member's_sign": {"agree": 0, "disagree": 0, "too_close_to_tell": 3}, "on_each_pair's_order": {"agree": 0, "disagree": 0, "too_close_to_tell": 3}, "mean_difference": 2.33, "mean_absolute_difference_as_percent_of_the_mean_size": null, "mean_absolute_difference_in_changes_between_members_as_percent_of_their_mean_size": null}}}]}